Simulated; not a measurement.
{"formula": "Pb7SnTe8", "space_group": "Fm-3m", "property": "band gap under pressure", "method": {"name": "r²SCAN+rVV10, from cells of slightly less and more volume with the shape and atoms relaxed, at 0 K", "program": "dft", "known_error": "In our tests of r²SCAN on nine mostly stiff crystals without moments, the gap's dE/d ln V was on average 1.0 eV from the measured one and its dE/dP 7 meV per GPa, though a soft crystal's error per GPa can be many times that."}, "notes": ["The remaining notes are on the crystal's structure and ground state.", "Without spin–orbit coupling, the gap in r²SCAN+rVV10 of a compound of Pb, Bi or Po can be far wider than the real one, as it is in PbTe and Bi₂Te₃.", "With spin–orbit coupling a gap in r²SCAN+rVV10 is usually too narrow, so it needn't be nearer the real one than the gap without."], "caution": "Some of these results are doubtful; see the notes after them.", "structure": {"cell": {"a": 12.943}, "sites": [["Pb", "4a", 0, 0, 0], ["Pb", "24d", 0, 0.25, 0.25], ["Sn", "4b", 0.5, 0.5, 0.5], ["Te", "8c", 0.25, 0.25, 0.25], ["Te", "24e", 0.2527, 0, 0]], "relaxed_in": "r²SCAN+rVV10", "starting_structure": "an ordered model of a disordered alloy, made by putting other elements into a structure from the Materials Project or the Crystallography Open Database and relaxing it with the learned potential PET-OMat"}, "values": {"gap_slope_with_pressure_meV_per_GPa": -60.6, "gap_slope_with_log_volume_eV": 2.73, "least_direct_gap_slope_with_log_volume_eV": null, "hydrostatic_bulk_modulus_GPa": 45.1}, "ground_state": {"method": "r²SCAN+rVV10", "program": "dft", "energy_above_hull_meV_per_atom": 2, "band_gap_eV": 0.59, "band_gap_with_spin_orbit_eV": 0.0, "magnetic_order": "none"}, "notes_on_the_results": {"notes": ["With 2% less and more volume (steps of 0.02 in ln V), and the shape and atoms relaxed, the pressure changes by +0.94 and −0.86 GPa, which is a bulk modulus of 45.1 GPa.", "The r²SCAN+rVV10 gap changes by −56 meV when squeezed and by +53 meV when stretched, so dE/d ln V is 2.73 eV and dE/dP is −60.6 meV per GPa.", "The least direct gap is given no slope, since the cell folds the bands of a smaller one.", "Spin–orbit coupling closes the gap in r²SCAN+rVV10, so these values, which leave it out, may be far off."]}, "run_times": {"this_property": ["r²SCAN+rVV10 relaxation in a fixed cell, 3 runs (16 atoms, 4×4×4 k-mesh): from 6 s to 8 s (both of those: 2 steps) on 16 vCPUs (AMD EPYC), summing to 21 s.", "r²SCAN+rVV10 single point with band energies, 3 runs (16 atoms, 4×4×4 k-mesh, bands at 8 k-points): 15 s each on 4 vCPUs (AMD EPYC), summing to 45 s.", "Together these used 8.6 vCPU-minutes."]}}